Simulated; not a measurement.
{"material": "Sn(100) on C-ended WC(0001) (tungsten carbide structure)", "family": "metal films on conducting carbides and nitrides", "design": {"metal": "Sn(100)", "substrate": "WC(0001):C"}, "interface": "Sn(100) on C-ended WC(0001) (tungsten carbide structure)", "metal_structure": "β-tin", "model": "A clean film on a clean face, at 0 K. It is strained to a common cell with at least six of its atoms to a layer, and never to a smaller one or a multiple of that, even where the two lattices match, so it usually meets the face at many different sites. The work of adhesion is the work to part them, or twice the metal's surface energy if that is less. The contact angle follows from it by the Young–Dupré equation.", "method": "r²SCAN+rVV10 with PAW at 450 eV, in the DFT code. The learned potential PET-MAD searched for the face's reconstruction and the film's placing, and DFT relaxed the lowest that it found, with the ceramic's lower half held and the film's outer layers rigid. There is no dipole correction. Each material's crystal and surface energy, and an insulator's band edges, were calculated once beforehand, and aren't among this design's timed runs.", "check_against_measurements": {"summary": "The work of adhesion was compared with published wetting, mostly read at second hand (Samsonov 1980, Xiao 1996, Nicholas 1998, Frage 2002, and others). Nearly all is of liquid drops, whose works were divided by 0.78, the median ratio of the liquids' measured tensions to the calculated surface energies. Only six pairs on these crystals were scored, too few for a verdict. Changes between Ag, Cu, Co and Ni on TiN were 0.89 J/m² off, against 1.68 for predicting none. The one change of substrate was 2.7 J/m² off, against a single doubtful angle for Co on ZrN, so the least change is supported only for a change of metal. On TiN and TiC, Ag, Cu, Co and Sn came out 0.5 to 1.2 J/m² too high. Pairs that reacted in the laboratory or were disputed were left out, though some are allowed here, such as Co on TiC. The angle was not scored, and the height is unchecked. Those six are all on the rock salt structure. Two that were found later, Cu on Mo₂C and Ag on Ti₂SnC, were missed by 0.1 and 0.2 J/m². The second was calculated to wet fully, so its value is just twice silver's surface energy. The other structures are unchecked, as are films of Sb, Bi and compounds.", "properties": {"work of adhesion": {"bar": "missed, with an error in a change of 1.30 J/m² where at most 0.45 was allowed, on 4 independent changes where 8 were needed", "least_change_taken_as_resolved": "1.5 J/m²"}}}, "known_limit": "The work to part is the strained film's, while the metal's surface energy is the unstrained one. The contact angle, the cap on the work of adhesion and any interface energy therefore mix the two, and may be biased where the strain changes the film's area by over 5%, as it does in this cell. The size of that bias wasn't calculated.", "work_of_adhesion_J_per_m2": 1.19, "work_to_part_J_per_m2": 2.98, "work_to_part_before_sides_relax_J_per_m2": 3.85, "work_to_part_by_PET_MAD_J_per_m2": 3.12, "contact_angle_degrees": 0, "metal_surface_energy_J_per_m2": 0.59, "ceramic_surface_energy_mean_of_both_faces_J_per_m2": 5.39, "first_layer_above_highest_ceramic_atom_angstrom": 1.81, "first_layer_to_nearest_ceramic_atom": {"Sn–W": {"least_angstrom": 2.86, "mean_angstrom": 3.3}, "Sn–C": {"least_angstrom": 2.17, "mean_angstrom": 2.22}}, "area_angstrom2": 87.8, "film_principal_strains": [-0.0092, -0.0426], "angle_as_laid_between_film_shortest_in_plane_bond_and_face_shortest_repeat_degrees": 14.6, "k_mesh": [4, 2, 1], "structure_relaxed_by_PET_MAD": {"cell_angstrom": [[-5.813, 0.0, 0.0], [0.0, -15.104, 0.0], [0.0, 0.0, 28.967]], "elements": ["W", "W", "W", "W", "W", "W", "W", "W", "W", "W", "W", "W", "C", "C", "C", "C", "C", "C", "C", "C", "C", "C", "C", "C", "W", "W", "W", "W", "W", "W", "W", "W", "W", "W", "W", "W", "C", "C", "C", "C", "C", "C", "C", "C", "C", "C", "C", "C", "W", "W", "W", "W", "W", "W", "W", "W", "W", "W", "W", "W", "C", "C", "C", "C", "C", "C", "C", "C", "C", "C", "C", "C", "Sn", "Sn", "Sn", "Sn", "Sn", "Sn", "Sn", "Sn", "Sn", "Sn", "Sn", "Sn", "Sn", "Sn", "Sn", "Sn", "Sn", "Sn", "Sn", "Sn", "Sn", "Sn", "Sn", "Sn", "Sn", "Sn", "Sn", "Sn", "Sn", "Sn", "Sn", "Sn", "Sn", "Sn", "Sn", "Sn", "Sn", "Sn", "Sn", "Sn"], "positions_angstrom": [[-4.36, -12.587, 5.5], [-1.454, -12.587, 5.5], [-2.907, -10.07, 5.5], [-4.36, -7.552, 5.5], [-0.0, -10.07, 5.5], [-1.454, -7.552, 5.5], [-2.907, -5.035, 5.5], [-4.36, -2.518, 5.5], [-0.0, -5.035, 5.5], [-1.454, -2.518, 5.5], [-2.907, -0.0, 5.5], [-0.0, -0.0, 5.5], [-4.36, -10.908, 6.859], [-1.454, -10.908, 6.859], [-2.907, -8.391, 6.859], [-4.36, -5.874, 6.859], [-0.0, -8.391, 6.859], [-1.454, -5.874, 6.859], [-2.907, -3.357, 6.859], [-4.36, -0.839, 6.859], [-0.0, -3.357, 6.859], [-1.454, -0.839, 6.859], [-2.907, -13.426, 6.859], [-0.0, -13.426, 6.859], [-4.36, -12.586, 8.296], [-1.453, -12.586, 8.296], [-2.907, -10.069, 8.296], [-4.36, -7.552, 8.296], [0.0, -10.069, 8.296], [-1.453, -7.552, 8.296], [-2.907, -5.034, 8.296], [-4.36, -2.517, 8.296], [0.0, -5.034, 8.296], [-1.453, -2.517, 8.296], [-2.907, -0.0, 8.296], [0.0, 0.0, 8.296], [-4.362, -10.902, 9.692], [-1.449, -10.902, 9.692], [-2.906, -8.389, 9.686], [-4.353, -5.871, 9.686], [0.001, -8.397, 9.689], [-1.458, -5.871, 9.686], [-2.906, -3.362, 9.686], [-4.365, -0.833, 9.693], [0.001, -3.358, 9.682], [-1.446, -0.833, 9.693], [-2.906, -13.431, 9.686], [0.001, -13.428, 9.695], [-4.358, -12.583, 11.192], [-1.451, -12.583, 11.193], [-2.905, -10.047, 11.172], [-4.348, -7.549, 11.171], [0.002, -10.06, 11.172], [-1.461, -7.549, 11.17], [-2.905, -5.035, 11.166], [-4.369, -2.526, 11.16], [0.002, -5.023, 11.169], [-1.441, -2.526, 11.161], [-2.905, 0.008, 11.177], [0.002, 0.01, 11.192], [-4.359, -10.892, 12.457], [-1.448, -10.891, 12.457], [-2.905, -8.362, 12.43], [-4.356, -5.866, 12.446], [0.001, -8.367, 12.445], [-1.45, -5.866, 12.445], [-2.906, -3.358, 12.433], [-4.352, -0.852, 12.459], [0.001, -3.36, 12.416], [-1.458, -0.853, 12.458], [-2.906, -13.436, 12.425], [0.001, -13.382, 12.441], [-5.818, -15.711, 14.146], [-5.808, -18.664, 14.6], [-5.811, -21.78, 13.98], [-5.814, -24.983, 14.096], [-5.815, -28.012, 14.609], [-2.912, -16.867, 13.971], [-2.905, -20.087, 14.084], [-2.901, -23.15, 14.618], [-2.907, -25.98, 14.138], [-2.907, -28.809, 14.61], [-2.909, -14.506, 17.623], [-2.916, -17.47, 17.258], [-2.912, -20.472, 17.585], [-2.914, -23.527, 17.634], [-2.91, -26.547, 17.54], [-5.816, -15.216, 17.596], [-5.823, -18.214, 17.649], [-5.818, -21.262, 17.341], [-5.819, -24.279, 17.524], [-5.816, -27.274, 17.623], [-5.818, -15.965, 20.534], [-5.818, -18.986, 20.534], [-5.818, -22.006, 20.534], [-5.818, -25.027, 20.534], [-5.818, -28.048, 20.534], [-2.911, -16.72, 20.534], [-2.911, -19.741, 20.534], [-2.911, -22.762, 20.534], [-2.911, -25.782, 20.534], [-2.911, -28.803, 20.534], [-2.911, -14.454, 23.467], [-2.911, -17.475, 23.467], [-2.911, -20.496, 23.467], [-2.911, -23.517, 23.467], [-2.911, -26.537, 23.467], [-5.818, -15.21, 23.467], [-5.818, -18.23, 23.467], [-5.818, -21.251, 23.467], [-5.818, -24.272, 23.467], [-5.818, -27.293, 23.467]]}, "structure_relaxed_by_DFT": {"cell_angstrom": [[-5.813, 0.0, 0.0], [0.0, -15.104, 0.0], [0.0, 0.0, 28.967]], "elements": ["W", "W", "W", "W", "W", "W", "W", "W", "W", "W", "W", "W", "C", "C", "C", "C", "C", "C", "C", "C", "C", "C", "C", "C", "W", "W", "W", "W", "W", "W", "W", "W", "W", "W", "W", "W", "C", "C", "C", "C", "C", "C", "C", "C", "C", "C", "C", "C", "W", "W", "W", "W", "W", "W", "W", "W", "W", "W", "W", "W", "C", "C", "C", "C", "C", "C", "C", "C", "C", "C", "C", "C", "Sn", "Sn", "Sn", "Sn", "Sn", "Sn", "Sn", "Sn", "Sn", "Sn", "Sn", "Sn", "Sn", "Sn", "Sn", "Sn", "Sn", "Sn", "Sn", "Sn", "Sn", "Sn", "Sn", "Sn", "Sn", "Sn", "Sn", "Sn", "Sn", "Sn", "Sn", "Sn", "Sn", "Sn", "Sn", "Sn", "Sn", "Sn", "Sn", "Sn"], "positions_angstrom": [[-4.36, -12.587, 5.5], [-1.454, -12.587, 5.5], [-2.907, -10.07, 5.5], [-4.36, -7.552, 5.5], [-0.0, -10.07, 5.5], [-1.454, -7.552, 5.5], [-2.907, -5.035, 5.5], [-4.36, -2.518, 5.5], [-0.0, -5.035, 5.5], [-1.454, -2.518, 5.5], [-2.907, -0.0, 5.5], [-0.0, -0.0, 5.5], [-4.36, -10.908, 6.859], [-1.454, -10.908, 6.859], [-2.907, -8.391, 6.859], [-4.36, -5.874, 6.859], [-0.0, -8.391, 6.859], [-1.454, -5.874, 6.859], [-2.907, -3.357, 6.859], [-4.36, -0.839, 6.859], [-0.0, -3.357, 6.859], [-1.454, -0.839, 6.859], [-2.907, -13.426, 6.859], [-0.0, -13.426, 6.859], [-4.36, -12.586, 8.296], [-1.453, -12.586, 8.296], [-2.907, -10.069, 8.296], [-4.36, -7.552, 8.296], [0.0, -10.069, 8.296], [-1.453, -7.552, 8.296], [-2.907, -5.034, 8.296], [-4.36, -2.517, 8.296], [0.0, -5.034, 8.296], [-1.453, -2.517, 8.296], [-2.907, 0.0, 8.296], [0.0, 0.0, 8.296], [-4.361, -10.908, 9.668], [-1.452, -10.908, 9.669], [-2.907, -8.39, 9.676], [-4.358, -5.873, 9.665], [0.0, -8.392, 9.665], [-1.456, -5.873, 9.665], [-2.907, -3.358, 9.665], [-4.363, -0.836, 9.668], [0.0, -3.356, 9.671], [-1.45, -0.836, 9.668], [-2.907, -13.429, 9.668], [0.0, -13.429, 9.675], [-4.358, -12.588, 11.165], [-1.455, -12.588, 11.165], [-2.907, -10.054, 11.151], [-4.35, -7.552, 11.149], [-0.0, -10.06, 11.138], [-1.464, -7.552, 11.149], [-2.907, -5.034, 11.133], [-4.37, -2.526, 11.143], [0.0, -5.025, 11.145], [-1.444, -2.526, 11.143], [-2.907, 0.007, 11.146], [-0.0, 0.002, 11.158], [-4.362, -10.916, 12.4], [-1.451, -10.916, 12.4], [-2.907, -8.37, 12.384], [-4.365, -5.871, 12.405], [-0.0, -8.367, 12.407], [-1.448, -5.871, 12.405], [-2.906, -3.352, 12.397], [-4.342, -0.86, 12.405], [-0.0, -3.366, 12.375], [-1.472, -0.86, 12.405], [-2.907, -13.443, 12.374], [-0.0, -13.392, 12.382], [-5.814, -15.681, 14.066], [-5.811, -18.695, 14.532], [-5.813, -21.786, 13.926], [-5.814, -24.996, 14.011], [-5.813, -27.956, 14.521], [-2.907, -16.854, 13.915], [-2.906, -20.1, 13.993], [-2.907, -23.132, 14.552], [-2.907, -25.973, 14.097], [-2.906, -28.824, 14.541], [-2.909, -14.551, 17.407], [-2.912, -17.526, 17.192], [-2.911, -20.528, 17.364], [-2.911, -23.593, 17.473], [-2.909, -26.604, 17.443], [-5.816, -15.171, 17.421], [-5.819, -18.181, 17.441], [-5.817, -21.225, 17.342], [-5.817, -24.249, 17.262], [-5.816, -27.242, 17.459], [-5.818, -15.964, 20.395], [-5.818, -18.985, 20.395], [-5.818, -22.005, 20.395], [-5.818, -25.026, 20.395], [-5.818, -28.047, 20.395], [-2.911, -16.719, 20.395], [-2.911, -19.74, 20.395], [-2.911, -22.761, 20.395], [-2.911, -25.781, 20.395], [-2.911, -28.802, 20.395], [-2.911, -14.454, 23.328], [-2.911, -17.474, 23.328], [-2.911, -20.495, 23.328], [-2.911, -23.516, 23.328], [-2.911, -26.536, 23.328], [-5.818, -15.209, 23.328], [-5.818, -18.23, 23.328], [-5.818, -21.25, 23.328], [-5.818, -24.271, 23.328], [-5.818, -27.292, 23.328]]}, "work_of_adhesion_is_capped": "The calculated work to part is larger than the metal's own work of cohesion, so the work of adhesion is the latter. The work to part is the interface's, and a margin of under about 0.1 J/m² doesn't settle which would break first.", "run_times": ["search of a film's placings with PET-MAD (112 atoms): 67 s on 16 vCPUs (Intel Xeon).", "r²SCAN+rVV10 relaxation of a slab, 5 runs (40 to 112 atoms): 68 to 432 s each on 16 vCPUs (AMD EPYC, Intel Xeon)."]}